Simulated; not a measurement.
{"formula": "BaSrIn2", "space_group": "Fm-3m", "property": "relaxed structure and formation energy", "method": {"name": "r²SCAN", "program": "dft", "known_error": "On alloys and other crystals with few anions or none in our tests, it missed measured formation enthalpies by 0.05 eV per atom and volumes by 1.5% on average. Its competing phases and elements may have used any of our builds. Put on one zero, their energies agreed within 0.13 meV per atom in nine of ten, but about one magnetic run in fifty ended in another state."}, "notes": ["A learned potential took the relaxation's first steps, and DFT finished it. No distortion of lower symmetry was looked for, except any that an order of spins or orbitals brings, so the crystal may be unstable against one.", "The hull is built from a list of measured and predicted phases of these elements, in the same method. Most of those were relaxed by a learned potential and then loosely by DFT, which in a few left the potential's cell as it was.", "The states at the Fermi level are averaged over about 0.1 eV.", "The formation energy is relative to bcc Ba, fcc Sr (ferromagnetic in r²SCAN, unlike the real metal; the moments lower that metal by about 8 meV per Sr atom) and tetragonal In."], "structure": {"cell": {"a": 8.331}, "sites": [["Ba", "4a", 0, 0, 0], ["Sr", "4b", 0.5, 0.5, 0.5], ["In", "8c", 0.25, 0.25, 0.25]], "relaxed_in": "r²SCAN", "before_relaxation": {"source": "a calculated one from the Alexandria database", "space_group": "Fm-3m", "cell": {"a": 8.363}, "sites": [["Ba", "4a", 0, 0, 0], ["Sr", "4b", 0.5, 0.5, 0.5], ["In", "8c", 0.25, 0.25, 0.25]]}}, "values": {"formation_energy_eV_per_atom": -0.526, "energy_above_hull_meV_per_atom": 46, "cohesive_energy_eV_per_atom": 2.68, "band_gap_eV": 0.0, "states_at_fermi_level_per_eV_per_atom": 0.57, "unenhanced_sommerfeld_coefficient_mJ_per_K2_per_mol_of_atoms": 1.35, "density_g_per_cm3": 5.22, "volume_Å3_per_atom": 36.13, "magnetic_order": "none", "dimensions_of_bonding": 3, "is_polar": false, "nearest_neighbours_Å": {"Ba–In": 3.61, "Sr–In": 3.61}, "neighbours": {"Ba": "8 In at 3.61 Å and 6 Sr at 4.17 Å", "Sr": "8 In at 3.61 Å and 6 Ba at 4.17 Å", "In": "4 Sr at 3.61 Å and 4 Ba at 3.61 Å"}, "lowest_mixture_of_other_formulas": [{"formula": "BaIn", "space_group": "Cmcm", "share_of_atoms": 0.5, "formation_energy_eV_per_atom": -0.579, "structure_is_from": "the Materials Project"}, {"formula": "SrIn", "space_group": "Fdd2", "share_of_atoms": 0.5, "formation_energy_eV_per_atom": -0.564, "structure_is_from": "the Materials Project"}], "energy_above_that_mixture_meV_per_atom": 46}, "notes_on_the_results": {"notes": ["Another structure of this formula, one from Alexandria in space group P4/mmm, lies 17 meV per atom below the crystal. That structure has a formation energy of −0.543 eV per atom and 35.9 Å³ per atom, and is listed with 4 atoms in its primitive cell. On its own mesh of k-points, that structure's gap is zero in r²SCAN.", "The relaxed crystal is itself among the listed phases, one built by analogy with a form of BaSrTl₂.", "No moments survive from a start with parallel spins."]}, "run_times": {"relaxation_and_ground_state": ["The learned potential PET-MAD, first guess at the structure, which DFT may not use (4 atoms): 10 s on 4 vCPUs (Intel Xeon).", "r²SCAN single point, 3 runs (4 atoms): from 5 s (6×6×6 k-mesh, light settings) to 12 s (4×4×4 k-mesh, spin-polarised) on 4 vCPUs (Intel Xeon), summing to 24 s.", "r²SCAN relaxation (4 atoms, 7×7×7 k-mesh, 4 steps): 8 s on 4 vCPUs (Intel Xeon).", "r²SCAN relaxation (4 atoms, 12×12×12 k-mesh, 4 steps): 10 s on 16 vCPUs (Intel Xeon).", "r²SCAN single point with band energies (4 atoms, 7×7×7 k-mesh, bands at 68 k-points): 13 s on 4 vCPUs (Intel Xeon).", "Together these used 6.3 vCPU-minutes."]}}